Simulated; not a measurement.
{"property": "energy of a planar fault", "host": "BAs", "host_structure": "zinc-blende", "fault": "intrinsic stacking fault on (1 1 1)", "series": ["The intrinsic stacking fault on (1 1 1) in zinc-blende crystals", "Planar faults in zinc-blende BAs"], "definition": "The energy is the excess over the perfect crystal, for each unit of the fault's area.", "method": "r²SCAN, with plane waves and PAW, in a periodic cell of 34 atoms with no vacuum, and one fault in its 47 Å. The stacking defines the structure, so none was searched for. The atoms and the cell relaxed along the normal, keeping the threefold symmetry. The plane waves faded out smoothly about a cutoff of 390 eV, with Gaussian smearing of 0.01 eV, and energies are taken to zero width. It was relaxed on 8×8×1 k-points, and its energy is on 14×14×1. The DFT code's search for lower electronic states ran on each final structure, and included magnetic ones. HSE06, PBEsol and LDA repeated it as single points on r²SCAN's structures, at 300, 300 and 300 eV. The structures were scaled by 0.997 for PBEsol and 0.989 for LDA, which brings the pure host to that functional's own volume. HSE06 took the coarser mesh, and its energies add r²SCAN's change from that to the finer one. TASK gave band edges alone. There is no spin–orbit coupling, and no vibration or temperature. Neighbours are listed out to 2.53 Å, or to 1.22 times the nearest one's distance if that is more.", "known_errors": "Against measured intrinsic, I2 and single Shockley faults in 20 semiconductors, the median error was 10% (6 mJ/m²) in r²SCAN, 11% in HSE06, 18% in PBEsol and 29% in LDA. r²SCAN missed by a factor of 1.7 to 4.6 in ZnO, where it was low, and in GaN, InN, BeO, ZnS and ZnSe, where it was high. Other stackings' energies weren't checked. Cells half as long again moved 14 faults' energies by 1.2 mJ/m² (0.5%) on average, and at most by 9 (2.5%).", "fault_energy_mJ_per_m2": {"r2SCAN": 58.8, "HSE06": 54.0, "PBEsol": 30.5, "LDA": 30.4}, "agreement": "The methods agree on the sign. They span 28.4, or 65% of their mean size.", "beyond_DFT": {"about": "The random-phase approximation on r²SCAN's orbitals, in the DFT code, for unrelaxed and evenly spaced layers in a cell of 16 atoms, on 10×10×2 k-points, at 570 eV with screening to 300. The estimate adds its difference from r²SCAN there to r²SCAN's relaxed energy. On 19 measured faults such estimates had a median error of 16% (4 mJ/m²), against about 10% for r²SCAN.", "in_that_cell_mJ_per_m2": {"r2SCAN": 67.5, "RPA": 70.4}, "RPA_estimate_mJ_per_m2": 61.6}, "band_edges": {"about": "These are one-electron levels of the repeated cell, with no exciton. Each shift is from the perfect crystal's edge, aligned by the atoms' potentials midway between faults, and a narrowing over the gap means that the bands overlap. r²SCAN looked for the edges at the crystal's valleys and along lines of the plane's zone, and the other functionals took its best k-points, which are in the cell's first two reciprocal vectors. A share is a level's within 4 Å of a fault's middle, where 18% of the atoms lie. A level that the fault binds weakly or repels depends on the faults' spacing, and on the field that their steps of potential leave between them. A shift away from the gap comes from the repetition, and a lone fault has none. Against 12 measured falls of an exciton's energy at stacking faults, HSE06's narrowing had a median error of 23% (0.03 eV). It was within 15% for six of seven faults in 4H-SiC and 78% too large for the (4,1) fault, and 31 to 52% too small in GaN, ZnO and GaAs. Other boundaries' levels weren't checked. Cells half as long again moved five narrowings by 0.02 eV (14%) on average, and more than doubled 3C-SiC's, which is polar.", "HSE06": {"perfect_gap_eV": 1.827, "narrowing_eV": 0.016, "last_filled_level": {"shift_eV": 0.047, "share_near_a_fault": 0.45, "k_in_the_plane": [0.0, 0.0]}, "first_empty_level": {"shift_eV": 0.031, "share_near_a_fault": 0.08, "k_in_the_plane": [0.4, 0.0]}}, "r2SCAN": {"perfect_gap_eV": 1.375, "narrowing_eV": 0.016, "last_filled_level": {"shift_eV": 0.045, "share_near_a_fault": 0.43, "k_in_the_plane": [0.0, 0.0]}, "first_empty_level": {"shift_eV": 0.029, "share_near_a_fault": 0.09, "k_in_the_plane": [0.4, 0.0]}}, "TASK": {"perfect_gap_eV": 1.59, "narrowing_eV": 0.015, "last_filled_level": {"shift_eV": 0.047, "share_near_a_fault": 0.42, "k_in_the_plane": [0.0, 0.0]}, "first_empty_level": {"shift_eV": 0.032, "share_near_a_fault": 0.08, "k_in_the_plane": [0.4, 0.0]}}, "agreement_on_the_narrowing": "The methods agree on the sign. They span 0.001, or 6% of their mean size."}, "rise_in_an_electron's_potential_energy_across_the_fault_towards_the_cation_face_eV": {"r2SCAN": -0.059, "HSE06": -0.067, "PBEsol": -0.061, "LDA": -0.061}, "at_the_fault_r2SCAN": {"energy_for_each_cell_of_the_plane_meV": 36.4, "area_of_that_cell_ang2": 9.91, "on_the_coarser_mesh_mJ_per_m2": 59.5, "expansion_along_the_normal_ang": 0.046, "before_relaxing_mJ_per_m2": 67.4, "layers_by_cubic_or_hexagonal_stacking": "cccccccchhccccccc", "nearest_inequivalent_atoms": [{"element": "B", "height_ang": -5.2, "stacking": "cubic", "neighbours_ang": "4 As at 2.071", "bader_charge_e": 0.21}, {"element": "As", "height_ang": -3.13, "stacking": "cubic", "neighbours_ang": "4 B at 2.071", "bader_charge_e": -0.2}, {"element": "B", "height_ang": -2.44, "stacking": "hexagonal", "neighbours_ang": "3 As at 2.072, 1 As at 2.092", "bader_charge_e": 0.2}, {"element": "As", "height_ang": -0.35, "stacking": "hexagonal", "neighbours_ang": "3 B at 2.074, 1 B at 2.092", "bader_charge_e": -0.21}, {"element": "B", "height_ang": 0.35, "stacking": "hexagonal", "neighbours_ang": "3 As at 2.074, 1 As at 2.089", "bader_charge_e": 0.2}, {"element": "As", "height_ang": 2.44, "stacking": "hexagonal", "neighbours_ang": "3 B at 2.074, 1 B at 2.089", "bader_charge_e": -0.21}, {"element": "B", "height_ang": 3.14, "stacking": "cubic", "neighbours_ang": "1 As at 2.069, 3 As at 2.074", "bader_charge_e": 0.21}, {"element": "As", "height_ang": 5.2, "stacking": "cubic", "neighbours_ang": "4 B at 2.071", "bader_charge_e": -0.21}]}, "perfect_crystal_r2SCAN": {"space_group": "F-43m (216)", "unstrained_cell_to_which_the_indices_refer": {"a_ang": 4.785, "b_ang": 4.785, "c_ang": 4.785, "alpha": 90.0, "beta": 90.0, "gamma": 90.0}, "bulk_modulus_at_fixed_shape_and_sites_GPa": 141, "unstrained_gap_eV": 1.38, "atoms": [{"element": "As", "neighbours_ang": "4 B at 2.072", "bader_charge_e": -0.21}, {"element": "B", "neighbours_ang": "4 As at 2.072", "bader_charge_e": 0.21}]}, "structure_r2SCAN": {"space_group": "P3m1 (156)", "cell_ang": [[3.383, 0.0, 0.0], [1.692, 2.93, 0.0], [0.0, 0.0, 47.006]], "atoms_ang": ["B 0.000 0.000 -0.022", "As 0.000 0.000 2.050", "B 3.383 1.953 2.741", "As 3.383 1.953 4.813", "B 1.692 0.977 5.503", "As 1.692 0.977 7.575", "B 0.000 0.000 8.265", "As 0.000 0.000 10.337", "B 3.383 1.953 11.028", "As 3.383 1.953 13.100", "B 1.692 0.977 13.790", "As 1.692 0.977 15.862", "B 0.000 0.000 16.552", "As 0.000 0.000 18.624", "B 3.383 1.953 19.314", "As 3.383 1.953 21.385", "B 1.692 0.977 22.077", "As 1.692 0.977 24.169", "B 3.383 1.953 24.867", "As 3.383 1.953 26.956", "B 1.692 0.977 27.652", "As 1.692 0.977 29.721", "B 0.000 0.000 30.411", "As 0.000 0.000 32.483", "B 3.383 1.953 33.173", "As 3.383 1.953 35.245", "B 1.692 0.977 35.935", "As 1.692 0.977 38.007", "B 0.000 0.000 38.698", "As 0.000 0.000 40.770", "B 3.383 1.953 41.460", "As 3.383 1.953 43.532", "B 1.692 0.977 44.222", "As 1.692 0.977 46.294"]}, "run_times": ["r²SCAN relaxation of the perfect crystal, in the DFT code (2 atoms): 7 s on 8 vCPUs (AMD EPYC).", "r²SCAN relaxation of a fault, with single points of it and of the perfect crystal, in the DFT code (34 atoms): 169 s on 16 vCPUs (Intel Xeon 6975P-C).", "HSE06 single points on r²SCAN's structures, in the DFT code (34 atoms): 528 s on 16 vCPUs (Intel Xeon 6975P-C).", "PBEsol search for the perfect crystal's volume, in the DFT code (2 atoms): 7 s on 8 vCPUs (AMD EPYC).", "PBEsol single points on r²SCAN's structures, in the DFT code (34 atoms): 67 s on 16 vCPUs (Intel Xeon 6975P-C).", "LDA search for the perfect crystal's volume, in the DFT code (2 atoms): 5 s on 8 vCPUs (Intel Xeon).", "LDA single points on r²SCAN's structures, in the DFT code (34 atoms): 63 s on 16 vCPUs (Intel Xeon 6975P-C).", "TASK single points on r²SCAN's structures, in the DFT code (34 atoms): 219 s on 16 vCPUs (Intel Xeon 6975P-C).", "r²SCAN single points with the RPA's energy, on short unrelaxed cells, in the DFT code (16 atoms): 45 s on one H100."]}